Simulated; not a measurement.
{"formula": "(H3O)LiSO4", "space_group": "Pna2_1", "property": "point defect", "of": {"defect": "interstitial O"}, "method": {"name": "HSE06 supercell at one k-point, with the atoms held where r²SCAN left them after a search in PBEsol, and corrected for its size", "program": "VASP 6.6.1, with our DFT code for the band gap and the permittivities, and pydefect 0.10.1 for the correction"}, "notes": ["Charges from +2 to −2 were calculated, in a supercell of 80 atoms whose images lie 10.1 Å apart. There, at one mean-value k-point, away from Γ, VASP relaxed 16 defect structures with PBEsol, and then, with r²SCAN, the best at each charge that the defect held. A relaxation stops, often at its first step in the second functional, once it is predicted to gain under 4 meV more in the first or 8 meV in the second, and that gain is counted. One that runs out of steps may have up to 50 meV left. The size correction (after Kumagai and Oba) uses a static permittivity of 5.0 to 6.6 by axis.", "Each charge's spin was chosen at a k-point that splits degenerate levels, and in PBEsol unless another came close there, so a higher one may be the true one. Only its likeliest places were calculated, so a lower one may have been missed. Only the nearest neighbours are listed, so longer bonds may be left out.", "The remaining notes are on the crystal's structure and ground state.", "The gap in r²SCAN is typically 20 to 30% too narrow, by our tests."], "caution": "Some of these results are doubtful; see the notes after them.", "values": {"host_band_gap_eV": 7.69, "stable_charges": [2, 1, 0, -1, -2], "transition_levels": [{"charges": "+2/+1", "above_valence_band_eV": 0.17, "below_conduction_band_eV": 7.52}, {"charges": "+1/0", "above_valence_band_eV": 1.97, "below_conduction_band_eV": 5.72}, {"charges": "0/-1", "above_valence_band_eV": 2.35, "below_conduction_band_eV": 5.34}, {"charges": "-1/-2", "above_valence_band_eV": 4.54, "below_conduction_band_eV": 3.15}]}, "structure": {"cell": {"a": 8.425, "b": 8.345, "c": 5.622}, "sites": [["Li", "4a", 0.1989, 0.0825, 0], ["H", "4a", 0.01, 0.1793, 0.4846], ["H", "4a", 0.0926, 0.6471, 0.923], ["H", "4a", 0.1003, 0.3388, 0.3594], ["S", "4a", 0.1891, 0.9361, 0.5024], ["O", "4a", 0.0133, 0.2995, 0.4678], ["O", "4a", 0.0221, 0.9887, 0.5301], ["O", "4a", 0.1984, 0.7753, 0.4032], ["O", "4a", 0.2319, 0.554, 0.8396], ["O", "4a", 0.2322, 0.4427, 0.2392]], "relaxed_in": "r²SCAN", "starting_structure": "a calculated one from the Materials Cloud three-dimensional crystals database, as copied in the data set Massive Atomic Diversity"}, "ground_state": {"method": "r²SCAN", "program": "our DFT code", "energy_above_hull_meV_per_atom": 10, "magnetic_order": "none"}, "notes_on_the_results": {"notes": ["VASP then ran HSE06 on five of the defect's structures and on the perfect cell, with the atoms held. Those are the states that were stable in r²SCAN or might become so, and the hybrid hasn't tested any other charge. The valence-band top is the perfect cell's highest level, moved by r²SCAN's step from its k-point to the true top, and the gap of 7.7 eV is HSE06's by our DFT code.", "As the Fermi level rises through the gap, the defect's charge goes from +2 to +1, then 0, then −1, then −2. (+2/+1) lies 0.17 eV above the valence-band top and 7.52 eV below the conduction-band bottom. (+1/0) lies 1.97 eV above the valence-band top and 5.72 eV below the conduction-band bottom. (0/−1) lies 2.35 eV above the valence-band top and 5.34 eV below the conduction-band bottom. (−1/−2) lies 4.54 eV above the valence-band top and 3.15 eV below the conduction-band bottom.", "Counting from the valence-band top, the study from r²SCAN's energies, in the same gap, has (+2/+1) at 0.26 eV; (+1/0) at 1.95 eV; (0/−1) at 2.19 eV; (−1/−2) at 4.55 eV.", "At a charge of −2, it has 1 S at 1.50 Å and 1 Li at 1.88 Å, and 2 O atoms have moved 0.6 to 0.8 Å off their sites. At a charge of −1, with one unpaired electron and 81% of the atoms' spin on one O, it has 1 H at 1.01 Å, and one H atom has moved 1.3 Å away from it. At a charge of 0, it has 1 O at 1.49 Å. At a charge of +1, with one unpaired electron and 71% of the atoms' spin on one O, it has 1 O at 1.33 Å. At a charge of +2, it has 2 O at 1.40 to 1.53 Å, and 2 O atoms have moved 1.2 to 1.4 Å off their sites.", "At a charge of +2, HSE06 leaves a force of 1.0 eV/Å, net of any in the perfect cell, on an atom, so that state might gain up to some tenths of an eV by relaxing.", "At a charge of +2 at least one starting structure didn't settle, or rearranged the whole cell, and is left out. That near the valence-band top, and at so high a charge, (+2/+1) may not lie in the gap at all, given the error of the correction for the cell's size.", "In the study in r²SCAN, the last hole at a charge of +2 is bound hardly more deeply, if at all, than one that traps itself in the perfect crystal, which gains 1.46 eV with its self-interaction avoided. So it may belong or pass to the host, and that charge may not be stable. HSE06 often makes so wide a gap too narrow, by a few tenths of an eV or, in the widest, by over 2 eV, so levels may lie further from one edge or both than is given, and one just inside the true gap may be missed."], "on_the_method": {"known_error": "This sort of defect wasn't checked systematically, but donors' levels deeper than 0.1 eV were 0.3 eV from measured ones on average, and anion vacancies' 0.5 eV."}}, "run_times": {"this_property": ["Our DFT code, r²SCAN single point, 2 runs (40 atoms): 11 s (24 k-points) and 45 s (120 k-points) on 4 vCPUs (Intel Xeon 6975P-C).", "Our DFT code, HSE06 single point (40 atoms, 16 k-points): 60 s on 16 vCPUs (AMD EPYC).", "Our DFT code, r²SCAN single point with band energies (40 atoms, 54 k-points, bands at 4 k-points): 14 s on 16 vCPUs (AMD EPYC).", "Our DFT code, r²SCAN DFPT Γ-point phonons, permittivity and Born charges with their ground state (40 atoms, 24 k-points, further k-points of its own for the field's response): 3.0 min on 4 vCPUs (AMD EPYC 9R45).", "pydefect, finite-size charge corrections, 20 runs: 2 to 3 s each on 4 vCPUs, summing to 44 s.", "Its runs, timed or not, include those on the perfect crystal, and the semilocal search for the defect's structures."]}}